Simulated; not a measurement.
{"formula": "Mn2SnS4", "space_group": "Cmmm", "property": "Bader charges", "method": {"name": "r²SCAN, with Bader's analysis of the density", "program": "our DFT code", "known_error": "In our tests on over 100 crystals, our DFT code's and VASP's mean charges of an element differed by 0.01 e in the median, and by about 0.3 e at most, in perchlorates, where our DFT code's match a calculation with all the electrons."}, "notes": ["Sites are numbered by element in the order of the structure's list, and are given only where an element's atoms differ by 0.05 e or more.", "A Bader charge is not an oxidation state: in a salt it's usually smaller, and in an alloy it also counts how the atoms share the space.", "Our own script averages the atoms' charges, and gives any maximum of the density on a bond between two like atoms of a non-metal or metalloid to those atoms.", "The values leave out spin–orbit coupling.", "The remaining notes are on the crystal's structure and ground state.", "r²SCAN can choose the wrong magnetic order, or give one to a crystal that really has none."], "caution": "The crystal's structure or ground state is in some doubt; see the notes after the results.", "structure": {"cell": {"a": 7.362, "b": 10.432, "c": 3.666}, "sites": [["Mn", "4e", 0.25, 0.25, 0], ["Sn", "2c", 0.5, 0, 0.5], ["S", "4g", 0.2564, 0, 0], ["S", "4j", 0, 0.2559, 0.5]], "relaxed_in": "r²SCAN", "starting_structure": "a calculated one from the Materials Project"}, "values": {"mean_charges_e": {"Mn": 1.29, "Sn": 1.71, "S": -1.07}, "charges_of_unlike_sites_e": {"S1": -1.0, "S2": -1.14}, "mean_basin_volumes_Å3": {"Mn": 11.6, "Sn": 14.0, "S": 25.9}}, "ground_state": {"method": "r²SCAN", "program": "our DFT code", "energy_above_hull_meV_per_atom": 19, "magnetic_order": "antiferromagnetic"}, "notes_on_the_results": {"notes": ["The remaining notes are on the crystal's structure and ground state.", "Without a U, the gap in r²SCAN of a compound with moments on an open d shell can be several times too narrow."]}, "run_times": {"this_property": ["Our DFT code, r²SCAN single point with Bader charges (7 atoms, 250 k-points, spin-polarised): 31 s on 4 vCPUs (Intel Xeon)."]}}